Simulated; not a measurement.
{"formula": "Pt3In2Bi", "space_group": "Cmcm", "property": "electric field gradients and quadrupole couplings", "method": {"name": "r²SCAN", "program": "dft", "known_error": "These runs use's own PAW data, which differ from the ground state's."}, "notes": ["Spin–orbit coupling is left out, which can move the gradients at and beside Pt, In and Bi. In our tests it moved some heavy elements' by next to nothing, and Bi's in Bi₂Se₃ by over half."], "caution": "Some of these results are doubtful; see the notes after them.", "structure": {"cell": {"a": 12.604, "b": 7.254, "c": 5.535}, "sites": [["Pt", "4a", 0, 0, 0], ["Pt", "8e", 0.3284, 0, 0], ["In", "8g", 0.1671, 0.1664, 0.25], ["Bi", "4c", 0, 0.6684, 0.25]], "relaxed_in": "r²SCAN", "starting_structure": "a calculated one from the Alexandria database"}, "values": {"sites": {"Pt1": {"Vzz_1e21_V_per_m2": -27.3, "asymmetry": 0.16}, "Pt2": {"Vzz_1e21_V_per_m2": -27.3, "asymmetry": 0.11}, "In": {"Vzz_1e21_V_per_m2": 8.1, "asymmetry": 0.34, "isotope": "115In", "quadrupole_coupling_size_MHz": 151, "highest_NQR_line_MHz": 25.0}, "Bi": {"Vzz_1e21_V_per_m2": -3.46, "asymmetry": 0.95, "Vzz_axis": "along b", "isotope": "209Bi", "quadrupole_coupling_size_MHz": 35.3, "highest_NQR_line_MHz": 5.43}}}, "ground_state": {"method": "r²SCAN", "program": "dft", "energy_above_hull_meV_per_atom": 7, "magnetic_order": "none"}, "notes_on_the_results": {"notes": ["The gradients are for atoms at rest. Vzz is the tensor's principal value of largest size. A coupling is the size of eQVzz/h, for the isotope's tabulated quadrupole moment Q (Stone, IAEA, INDC(NDS)-0833, 2021, and for Bi arXiv:2503.19488). A site's number counts its element's sites in the structure's order.", "At Bi, a coarser mesh of k-points changes the gradient by 12%.", "By Löwdin's projections in the DFT code, Bi's p orbital along the axis of Vzz holds 1.01 electrons, and the two across it 1.00 each on average. These counts move charge from anions to cations, so they compare only between sites with like neighbours, and to about 0.03 electron. In our tests an imbalance of under 0.2 electron followed the gradient poorly.", "The gradient at Pt1 and Pt2 is what is left of large parts that cancel.", "At Pt1, Pt2 and In, a coarser mesh of k-points may change the gradient by up to a quarter, or by 0.04 × 10²¹ V/m² where it is small.", "We haven't compared a gradient at Pt1 and Pt2 with measurement, so the known error doesn't cover it.", "Where the asymmetry is near 1, Vzz's sign and axis say little."]}, "run_times": {"this_property": ["r²SCAN single point with electric field gradients (12 atoms, 720 k-points): 68 s on 4 vCPUs (Intel Xeon).", "r²SCAN single point with electric field gradients on a coarser k-mesh as a check (12 atoms, 360 k-points): 32 s on 4 vCPUs (Intel Xeon).", "r²SCAN single point (12 atoms, 360 k-points): 17 s on 16 vCPUs (AMD EPYC).", "Together these used 11 vCPU-minutes."]}}